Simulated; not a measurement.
{"what": "Modifying a surface, as before an etch: added HCl, on bare Si(100), with buckled dimers (p(2×2))", "coverage": "8 HCl molecules in the cell, which is 6.8 per nm², or 1 for each (1×1) cell of the unreconstructed face", "series": "The coverage changes, through 1, 2, 4, 6 and 8 in the cell.", "method": "Plane-wave PAW DFT in our DFT code, with a smooth cutoff centred on 570 eV, a Γ-centred 3×3 mesh, a dipole correction, and Gaussian smearing of 0.02 eV, extrapolated to zero. Slabs and gases were relaxed in r²SCAN+rVV10. RPBE, rev-vdW-DF2 and HSE06 are single points on the r²SCAN+rVV10 structures and lattice, and of those only rev-vdW-DF2 has dispersion. The cell keeps the untreated lattice, so a modified layer can be strained. Energies have no zero-point, thermal or spin–orbit terms, and none is a barrier. Each slab's energy had a search for lower electronic states, spin-polarised ones included (a lighter one in HSE06). Each gas is the lowest of a few shapes, in each functional's own lowest spin, which needn't be the measured ground state.", "starting_surface": "H₁₆Si₅₆, over 118.2 Å². The slab was cut from the bulk crystal, with 7 atomic layers and an H-capped back. The lowest 2 layers and their H are held. The p(2×2) buckling stands in for the real face's closely related c(4×2).", "search": "Basin hopping with short anneals, on the learned potentials PET-MAD-XS and PET-MAD-S (1.6), which have no spin, tried 17,415 structures, with the added atoms on the surface, in its bonds and beneath it. From the lowest, 400 more were tried on another learned potential. The lowest structures on like materials and with other added elements were also tried here, first on a learned potential. The structure shown was missed by this coverage's own search, and made from the lowest with another element in the added one's place. The surface's own atoms could move, but none was added or lost. A structure didn't count if a molecule had come off (but for a hydride that hydrogen bonds hold), if two like added atoms had bonded, if one lay among the held atoms, or if it stood over 6 Å above the starting top. DFT calculated 21 of them and relaxed 17, with PET-MAD-S choosing the optimiser's steps. The lowest in this cell needn't be the real surface's form, nor one that it can reach.", "known_errors": "This kind's check against measurements passed for structures, and missed for energies and levels. In r²SCAN+rVV10, 25 bond lengths of adatoms on metals, Si and Ge were off by a mean 1.3% (0.03 Å), and the commonest site was right in all 30 layers, though for I on Ni(100) the lowest structure was a rebuilt one, and not the measured overlayer. It overbound H, O, Cl and I on metals by a mean 12% of the bond to the free atom (0.41 eV in 14 cases, against a mark of 8%), and by 28% in the four with a halogen. On those 14, rev-vdW-DF2 erred by 12% and RPBE by 5%. They take the lowest calculated coverage, which can be below the measured one. In r²SCAN+rVV10, eight changes of a work function, ionisation energy or electron affinity were off by a mean 38% (0.51 eV, against a mark of 25%), and 11 of 12 measured signs were right. The largest error was 87% (2.6 eV), for O on diamond, where the search found a rebuilt layer that the real surface needn't have. No binding energy was checked on a semiconductor. Against nine measured enthalpies of reactions among main-group gases, the bare electronic energies were off by a mean 2% (0.16 eV) in r²SCAN+rVV10, 8% in RPBE, 5% in rev-vdW-DF2 and 2% in HSE06. Against four of tungsten's fluorides, which also lack spin–orbit coupling, r²SCAN+rVV10 overbound by a mean 7% (0.9 eV). Removal energies haven't been checked against measurements, and aren't etch rates. They can jump by several eV between coverages, with how well the hole heals. Of about 1,600 whose remaining atoms another calculation also reached, a fifth were over 10% lower with the rest in its lowest known form. RPBE's removal energies can be far below the others'. In one test each on Si, TiN and HfO₂, relaxing the slabs in RPBE at its own volume raised them by 1, 5 and 19% (up to 0.65 eV), which closed under a fifth of that difference. A second search, twice as hard and from another seed, ended over 0.05 eV a cell above or below the first in 3 of 78 plain overlayers, and in 33 of 76 rebuilt layers. Those 33 differed by a median 3% of the mean reaction energy (0.04 eV), and four by over 10%. On the same structures and one k-point, VASP differed from our DFT code by a mean 0.7% in both 173 reaction energies (0.01 eV) and 100 removal energies (0.03 eV). Lower structures can still have been missed. A rebuilt layer's shift of levels depends on the structure that its search ended in, which all the methods share. In 76 such layers a second search moved it by a mean 22% (0.24 eV) in r²SCAN+rVV10, and by up to 2 eV, with a change of sign. It moved 78 plain overlayers' shifts by a mean 4%, and seven of those by 0.05 to 0.5 eV.", "lowest_structure_in_r²SCAN+rVV10": "Back bonds broken in the cell: 6. Added atoms that lie beneath a neighbour: 0. Atoms other than H, N, O, S and halogens that lie over 1.2 Å from the starting places that they best match: 2 Si (up to 4.6 Å; 2 lifted by over 1.5 Å, and at most 2.7). Still whole: 0 of the 8 HCl. New bonds among the surface's own atoms: 2 Si–Si.", "reaction_energies_eV (negative is downhill)": [{"reaction": "HCl(g) → HCl(surface, split or whole)", "mean_from_the_starting_surface": {"r²SCAN+rVV10": -1.97, "RPBE": -1.42, "rev-vdW-DF2": -1.79, "HSE06": -1.76}, "methods_on_its_sign": "they agree", "mean_from_6_to_8_in_the_cell": {"r²SCAN+rVV10": -0.92, "RPBE": -0.42, "rev-vdW-DF2": -0.83, "HSE06": -0.67}}], "taking_off_an_atom": {"about": "The energy to take one atom of the surface into the gas, alone or with ligands from within 5 Å. PET-MAD-S ranked up to 12 unlike atoms that have enough within that reach, mostly with only their own and the nearest others, and DFT relaxed what the easiest of those left behind. That had no further search, so each value is an upper bound on its reaction's energy in this cell. A lone atom was taken from a modified site. Bonds and moves are net changes, since a like atom can drop into the hole. Only these products were tried.", "from_this_surface": [{"leaves_as": "SiCl₃(g)", "its_unpaired_electrons_in_r²SCAN+rVV10": 1, "energy_eV": {"r²SCAN+rVV10": 3.1, "RPBE": 2.21, "rev-vdW-DF2": 3.1, "HSE06": 2.7}, "methods_on_the_sign": "they agree", "bonds_cut": {"Si–Si": 1}, "its_ligands": "It had 3 of its 3 ligands already.", "atoms_tried": 9, "largest_move_of_the_rest_Å": 0.27}, {"leaves_as": "SiCl₂(g)", "its_unpaired_electrons_in_r²SCAN+rVV10": 0, "energy_eV": {"r²SCAN+rVV10": 2.12, "RPBE": 1.12, "rev-vdW-DF2": 1.79, "HSE06": 1.62}, "methods_on_the_sign": "they agree", "bonds_cut": {"Si–Si": 1, "Si–Cl": 1}, "net_bonds_gained_by_the_rest": {"Si–Cl": 1}, "its_ligands": "It had 2 of its 2 ligands already.", "atoms_tried": 10, "largest_move_of_the_rest_Å": 1.92}, {"leaves_as": "SiCl₄(g)", "its_unpaired_electrons_in_r²SCAN+rVV10": 0, "energy_eV": {"r²SCAN+rVV10": 2.79, "RPBE": 1.77, "rev-vdW-DF2": 2.84, "HSE06": 2.31}, "methods_on_the_sign": "they agree", "bonds_cut": {"Si–Si": 1, "Si–Cl": 1}, "its_ligands": "It had 3 of its 4 ligands, and took 1 from other atoms.", "atoms_tried": 7, "largest_move_of_the_rest_Å": 0.64}], "from_the_starting_surface": [{"leaves_as": "Si(g)", "its_unpaired_electrons_in_r²SCAN+rVV10": 2, "energy_eV": {"r²SCAN+rVV10": 6.2, "RPBE": 5.56, "rev-vdW-DF2": 5.83, "HSE06": 6.2}, "methods_on_the_sign": "they agree", "bonds_cut": {"Si–Si": 3}, "atoms_tried": 4, "largest_move_of_the_rest_Å": 0.83}]}, "the_modified_layer": {"about": "All in r²SCAN+rVV10, as means over each group. For the surface's own atoms, two numbers are the values before and after the modification. Bonds are judged by distance. A back bond joins two of the starting surface's atoms, other than H and terminal groups, and counts as broken once it's 25% longer or another atom has gone into it. ICOHP (more negative for a stronger covalent bond, and not a bond energy) and the bond order ICOBI come from our DFT code's own, still provisional projection, and compare only between bonds of the same elements. Bader's charges are left out where their basins are in doubt. Löwdin's depend on the projection, and show only trends.", "added_atoms": [{"atoms": "8 Cl, bonded to 1 Si", "height_over_those_Å": 0.84, "Bader_charge_e": -0.76, "Löwdin_charge_e": -0.21, "Cl–Si": {"length_Å": 2.05, "ICOHP_eV": -7.25, "ICOBI": 0.89}}, {"atoms": "8 H, bonded to 1 Si", "height_over_those_Å": 1.04, "Bader_charge_e": -0.65, "Löwdin_charge_e": -0.05, "H–Si": {"length_Å": 1.481, "ICOHP_eV": -6.16, "ICOBI": 0.93}}], "lowest_and_highest_added_atom_over_the_starting_top_Å": [-0.66, 3.26], "mean_distance_to_the_nearest_like_added_atom_Å": {"H": 2.48, "Cl": 3.29}, "the_surface's_atoms": [{"atoms": "1 Si, bonded to 2 Cl of the added atoms", "rise_Å": -0.19, "Bader_charge_e": [0.32, 1.21], "change_of_Löwdin_charge_e": 0.78, "back_bonds_an_atom": {"before": 3.0, "kept": 2.0, "broken": 1.0}, "kept_back_bonds": {"to": "Si", "length_Å": [2.385, 2.344], "ICOHP_eV": [-5.22, -5.58], "ICOBI": [0.904, 0.885]}}, {"atoms": "2 lifted Si, bonded to 3 Cl of the added atoms", "rise_Å": 2.68, "Bader_charge_e": [-0.35, null], "change_of_Löwdin_charge_e": 0.7, "back_bonds_an_atom": {"before": 3.0, "kept": 0.0, "broken": 3.0, "new": {"Si": 1.0}}}, {"atoms": "6 Si, bonded to 1 H of the added atoms", "rise_Å": 0.12, "Bader_charge_e": [-0.1, 0.74], "change_of_Löwdin_charge_e": 0.05, "back_bonds_an_atom": {"before": 3.7, "kept": 3.0, "broken": 0.7}, "kept_back_bonds": {"to": "Si", "length_Å": [2.367, 2.354], "ICOHP_eV": [-5.35, -5.48], "ICOBI": [0.924, 0.931]}}, {"atoms": "1 Si, bonded to 2 H of the added atoms", "rise_Å": -0.15, "Bader_charge_e": [0.32, 1.44], "change_of_Löwdin_charge_e": 0.4, "back_bonds_an_atom": {"before": 3.0, "kept": 2.0, "broken": 1.0}, "kept_back_bonds": {"to": "Si", "length_Å": [2.385, 2.346], "ICOHP_eV": [-5.22, -5.55], "ICOBI": [0.904, 0.95]}}], "broken_back_bonds_in_the_cell": 6}, "levels_eV": {"about": "The edges are the highest filled and lowest empty levels on the mesh, from the vacuum over the top face. The whole slab's are often states of its untreated back, so the upper half's take only levels with a third or more of their weight above about the starting slab's middle, and can jump by 1 eV or more as a level crosses that share. They are a thin slab's, which may be surface states, and aren't the bulk's ionisation energy or electron affinity.", "edges": {"r²SCAN+rVV10": {"before": {"whole_slab": [-5.34, -4.99], "upper_half": [-5.34, -4.99]}, "after": {"whole_slab": [-6.02, -4.39], "upper_half": [-6.02, -4.39]}}, "HSE06": {"before": {"whole_slab": [-5.5, -4.79], "upper_half": [-5.5, -4.79]}, "after": {"whole_slab": [-6.33, -4.26], "upper_half": [-6.33, -4.26]}}}, "rise_of_the_vacuum_level_over_the_held_atoms'_potential": {"r²SCAN+rVV10": 0.34, "RPBE": 0.4, "rev-vdW-DF2": 0.41, "HSE06": 0.41}}, "other_structures": {"others_that_r²SCAN+rVV10_relaxed_to_within_0.01_to_0.2_eV_a_cell": 0, "some_with_other_sites_or_bonds (which needn't be the next lowest)": [{"r²SCAN+rVV10_energy_above_this_one_eV_a_cell": 0.46, "added_atoms": "8 Cl bonded to 1 Si; 8 H bonded to 1 Si. Broken bonds of the surface's own: 4."}]}, "structure": {"about": "Relaxed in r²SCAN+rVV10, in Cartesian Å, and without its 48 deepest atoms.", "cell": [[10.872, 0.0, 0.0], [0.0, 10.872, 0.0], [0.0, 0.0, 29.0]], "added": ["Cl 6.23 6.85 14.48", "Cl 1.73 2.57 14.34", "Cl 9.92 0.71 13.84", "Cl 5.40 9.94 13.67", "Cl 9.73 4.02 13.64", "Cl 3.20 7.51 13.31", "H 2.58 0.08 12.37", "H 7.96 5.56 12.33", "Cl 4.33 3.98 12.31", "Cl 6.78 1.78 12.22", "H 0.65 7.41 12.04", "H 9.85 9.14 11.82", "H 2.03 4.84 10.75", "H 7.55 10.18 10.73", "H 8.83 0.49 10.62", "H 3.30 5.99 10.56"], "others": ["Si 0.03 2.40 13.22", "Si 5.19 7.98 13.13", "Si 10.76 8.24 11.06", "Si 5.45 2.81 11.03", "Si 2.23 0.45 10.97", "Si 0.53 2.15 10.96", "Si 5.91 7.59 10.94", "Si 7.64 5.93 10.93", "Si 4.04 1.39 9.77", "Si 1.32 3.99 9.76", "Si 6.77 9.40 9.74", "Si 1.32 9.54 9.73", "Si 9.45 6.84 9.72", "Si 9.62 1.33 9.71", "Si 6.77 4.16 9.67", "Si 4.15 6.79 9.65", "Si 5.41 10.85 8.46", "Si 10.82 5.40 8.44", "Si 8.20 2.73 8.43", "Si 2.74 8.19 8.41", "Si 2.76 2.77 8.34", "Si 8.17 8.19 8.30", "Si 10.86 10.83 8.28", "Si 5.40 5.41 8.24"]}, "run_times": ["r²SCAN+rVV10 relaxation of the starting surface in our DFT code, with other functionals' single points (72 atoms): 426 s on 16 vCPUs (AMD EPYC).", "r²SCAN+rVV10 relaxations of a gas in our DFT code, with other functionals' single points, 5 runs (1 to 5 atoms): 71 to 470 s each on 8 vCPUs (AMD EPYC).", "relaxations with the treatment undone, on the learned potential PET-MAD-S (1.6): 24 s on 16 vCPUs (AMD EPYC 9755).", "r²SCAN+rVV10 relaxations of the surfaces that products leave behind, in our DFT code, with other functionals' single points, 2 runs (71 to 83 atoms): 1,084 to 2,487 s each on 16 vCPUs (AMD EPYC).", "HSE06 single points in our DFT code, from r²SCAN+rVV10's states (71 atoms): 52 s on one H200.", "basin hopping on the learned potentials PET-MAD-XS and PET-MAD-S (1.6), 2 runs (88 atoms): 2,255 to 2,326 s each on 16 vCPUs (AMD EPYC, Intel Xeon).", "random changes to structures, with no calculation, 2 runs: 6 s each on 4 vCPUs (AMD EPYC).", "relaxations with a learned potential, and not DFT, 5 runs (88 atoms): 1 to 23 s each on one shared H100.", "r²SCAN+rVV10 relaxations of a coverage's candidates in our DFT code, with other functionals' single points, 2 runs (88 atoms): 544 to 1,290 s each on 16 vCPUs (AMD EPYC, Intel Xeon).", "HSE06 single points in our DFT code, from r²SCAN+rVV10's states (88 atoms): 94 s on one H100.", "a look for atoms to remove, on the learned potential PET-MAD-S (1.6): 57 s on 16 vCPUs (AMD EPYC)."]}